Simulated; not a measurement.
{"formula": "NH4Te2", "space_group": "I-42m", "property": "electric field gradients and quadrupole couplings", "method": {"name": "r²SCAN+rVV10", "program": "dft", "known_error": "In our tests on 74 crystals, 83 quadrupole couplings of various elements lay typically 10% from the measured ones, and within 25% four times in five, though small ones can be far off."}, "notes": ["The gradients are for atoms at rest. Vzz is the tensor's principal value of largest size. A coupling is the size of eQVzz/h, for the isotope's tabulated quadrupole moment Q (Stone, IAEA, INDC(NDS)-0833, 2021).", "Spin–orbit coupling is left out, which can move the gradients at and beside Te. In our tests it moved some heavy elements' by next to nothing, and Bi's in Bi₂Se₃ by over half.", "Our tests had no ²H, and no ¹⁴N in a molecule. Where water or a CH₃, NH₃ or NH₄ group turns, a measured coupling is an average, and can be far smaller."], "caution": "Some of these results are doubtful; see the notes after them.", "values": {"sites": {"N": {"Vzz_1e21_V_per_m2": 0.19, "asymmetry": 0.0, "Vzz_axis": "along c", "isotope": "14N", "quadrupole_coupling_size_MHz": 0.092, "highest_NQR_line_MHz": 0.069}, "H": {"Vzz_1e21_V_per_m2": 3.02, "asymmetry": 0.02, "isotope": "2H", "quadrupole_coupling_size_MHz": 0.209, "highest_NQR_line_MHz": 0.158}, "Te": {"Vzz_1e21_V_per_m2": -69.1, "asymmetry": 0.0}}}, "structure": {"cell": {"a": 4.473, "c": 11.614}, "sites": [["N", "2a", 0, 0, 0], ["H", "8i", 0.1303, 0.1303, 0.0529], ["Te", "4d", 0, 0.5, 0.25]], "relaxed_in": "r²SCAN+rVV10", "starting_structure": "a calculated one from the Open Quantum Materials Database"}, "ground_state": {"method": "r²SCAN+rVV10", "program": "dft", "energy_above_hull_meV_per_atom": 27, "magnetic_order": "none"}, "notes_on_the_results": {"notes": ["By Löwdin's projections, N's p orbital along the axis of Vzz holds 1.39 electrons, and the two across it 1.40 each on average. These counts move charge from anions to cations, so they compare only between sites with like neighbours, and to about 0.03 electron. In our tests an imbalance of under 0.2 electron followed the gradient poorly.", "At H and Te, a coarser mesh of k-points may change the gradient by up to a quarter, or by 0.04 × 10²¹ V/m² where it is small."]}, "run_times": {"this_property": ["r²SCAN+rVV10 single point with electric field gradients (7 atoms, 3,888 k-points): 12 s on 16 vCPUs (Intel Xeon).", "r²SCAN+rVV10 single point with electric field gradients (7 atoms, 1,600 k-points): 21 s on 4 vCPUs (Intel Xeon).", "r²SCAN+rVV10 single point (7 atoms, 864 k-points): 23 s on 4 vCPUs (Intel Xeon).", "Together these used 6.1 vCPU-minutes."]}}